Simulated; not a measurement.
{"formula": "Sc2InSi2", "space_group": "P4/mbm", "property": "relaxed structure and formation energy", "method": {"name": "r²SCAN", "program": "dft", "known_error": "On alloys and other crystals with few anions or none in our tests, it missed measured formation enthalpies by 0.05 eV per atom and volumes by 1.5% on average. Its competing phases and elements may have used any of our builds. Put on one zero, their energies agreed within 0.13 meV per atom in nine of ten, but about one magnetic run in fifty ended in another state."}, "notes": ["A learned potential took the relaxation's first steps, and DFT finished it. No distortion of lower symmetry was looked for, except any that an order of spins or orbitals brings, so the crystal may be unstable against one.", "The hull is built from a list of measured and predicted phases of these elements, in the same method. Most of those were relaxed by a learned potential and then loosely by DFT, which in a few left the potential's cell as it was.", "In our tests the cohesive energies of 22 transition metals missed by 0.4 eV per atom on average, and a compound carries its elements' errors in proportion.", "The states at the Fermi level are averaged over about 0.1 eV.", "The formation energy is relative to hcp Sc (ferromagnetic in r²SCAN, unlike the real metal; the moments lower that metal by about 40 meV per Sc atom), tetragonal In and diamond Si.", "Our list of phases has no other structure of this formula, so none was compared."], "values": {"formation_energy_eV_per_atom": -0.635, "energy_above_hull_meV_per_atom": 61, "cohesive_energy_eV_per_atom": 4.59, "band_gap_eV": 0.0, "states_at_fermi_level_per_eV_per_atom": 0.32, "unenhanced_sommerfeld_coefficient_mJ_per_K2_per_mol_of_atoms": 0.76, "density_g_per_cm3": 4.64, "volume_Å3_per_atom": 18.68, "magnetic_order": "none", "dimensions_of_bonding": 3, "is_polar": false, "nearest_neighbours_Å": {"Si–Si": 2.32, "In–Si": 2.75, "Sc–Si": 2.79}, "neighbours": {"Sc": "6 Si (2 at 2.79 and 4 at 2.86 Å), 4 In at 3.21 Å and 5 Sc (1 at 3.46 and 4 at 3.59 Å)", "In": "4 Si at 2.75 Å and 8 Sc at 3.21 Å [distorted cuboctahedron]", "Si": "1 Si at 2.32 Å, 2 In at 2.75 Å and 6 Sc (2 at 2.79 and 4 at 2.86 Å)"}, "shortest_distances_of_other_pairs_Å": {"In–In": 3.93}, "lowest_mixture_of_other_formulas": [{"formula": "ScSi", "space_group": "Cmcm", "share_of_atoms": 0.8, "formation_energy_eV_per_atom": -0.87, "structure_is_from": "the Materials Project"}, {"formula": "In", "share_of_atoms": 0.2}], "energy_above_that_mixture_meV_per_atom": 61}, "structure": {"cell": {"a": 6.895, "c": 3.929}, "sites": [["Sc", "4g", 0.1772, 0.6772, 0], ["In", "2b", 0, 0, 0.5], ["Si", "4h", 0.3808, 0.8808, 0.5]], "relaxed_in": "r²SCAN", "before_relaxation": {"source": "a calculated one from the Alexandria database", "space_group": "P4/mbm", "cell": {"a": 6.932, "c": 3.911}, "sites": [["Sc", "4g", 0.1771, 0.6771, 0], ["In", "2b", 0, 0, 0.5], ["Si", "4h", 0.3808, 0.8808, 0.5]]}}, "notes_on_the_results": {"notes": ["The relaxed crystal is itself among the listed phases, one built by analogy with a form of Sc₂AlSi₂.", "No lower state came from starting with parallel spins."]}, "run_times": {"relaxation_and_ground_state": ["The learned potential PET-MAD, first guess at the structure, which DFT may not use (10 atoms): 9 s on 4 vCPUs (Intel Xeon).", "r²SCAN single point, 5 runs (10 atoms): from 10 s (225 k-points, light settings) to 19 s (225 k-points, spin-polarised, light settings) on 4 vCPUs (Intel Xeon), summing to 78 s.", "r²SCAN relaxation (10 atoms, 192 k-points, 5 steps): 19 s on 4 vCPUs (Intel Xeon).", "r²SCAN relaxation (10 atoms, 450 k-points, 4 steps): 14 s on 16 vCPUs (Intel Xeon).", "r²SCAN single point with band energies (10 atoms, 224 k-points, bands at 138 k-points): 6 s on 16 vCPUs (Intel Xeon).", "Together these used 12 vCPU-minutes."]}}